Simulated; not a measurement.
{"formula": "WB4", "space_group": "P6_3/mmc", "property": "the elastic constants, and the bulk, shear and Young's moduli", "method": {"name": "small strains, starting from the crystal as relaxed in optB86b-vdW", "program": "VASP 6.6.1", "run_in": "optB86b-vdW", "as_run": ["VASP strained the relaxed crystal, in optB86b-vdW."], "in_general": "The cell is strained slightly along each independent direction, its atoms are relaxed, and the elastic constants are read from the stresses, in the ground state's own method and magnetic order. The moduli are Hill's means for a dense polycrystal at 0 K. They say how a perfect crystal gives at first, and nothing of when it yields or breaks. Our DFT code, VASP or ABINIT gives the forces and stresses, and our own scripts fit the constants to them. Outside our DFT code they also relax the atoms, and they correct VASP's stress for its cutoff.", "caveats": ["Two compounds called WB₄ have this group. This is the stoichiometric one, made under high pressure, and a model of the usual one, which is about WB₄.₂, is calculated apart."]}, "notes": ["VASP strained the relaxed crystal, in optB86b-vdW."], "values": {"bulk_modulus_in_GPa": 296, "shear_modulus_in_GPa": 209, "Young's_modulus_in_GPa": 508}, "structure": {"cell": {"a": 2.952, "c": 10.998}, "sites": [["W", "2c", "1/3", "2/3", 0.25], ["B", "4f", "1/3", "2/3", 0.0458], ["B", "4f", "1/3", "2/3", 0.6111]], "relaxed_in": "optB86b-vdW", "starting_structure": "a calculated one from the Open Quantum Materials Database"}, "notes_on_the_results": {"notes": ["Elastic constants in GPa (atoms relaxed under strains of about 2%, x along a and y in the plane of a and b): C₁₁ = 555, C₁₂ = 122, C₁₃ = 104, C₃₃ = 966, C₄₄ = 152.", "A polycrystal, by Hill's mean: bulk modulus 296 GPa, shear modulus 209 GPa, Young's modulus 508 GPa, Poisson's ratio 0.21."]}, "run_times": {"this_calculation": ["The learned potential PET-OMat, finite-difference Hessian to precondition DFT's relaxation, 4 runs (10 atoms): 7 to 8 s each on 4 vCPUs (AMD EPYC), summing to 29 s.", "VASP, optB86b-vdW relaxation in a fixed cell for the elastic constants, 4 runs (10 atoms, 2,166 k-points): from 2.4 min (3 steps) to 16 min (5 steps) on 16 vCPUs (AMD EPYC), summing to 34 min.", "Together these used 9.2 vCPU-hours."]}}